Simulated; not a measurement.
{"formula": "YbPtSb", "space_group": "F-43m", "property": "plasma frequency and Fermi velocity", "method": {"name": "r²SCAN", "program": "The DFT code and BoltzTraP2 26.3.1", "known_error": "In our tests on 28 metals, its plasma frequencies missed the measured ones by 13% in the median and were mostly too high, most of all in the magnets Fe and FeSn, at 1.7 and 2.6 times the measured."}, "notes": ["BoltzTraP2 interpolated the bands from 8570 irreducible k-points. The sums over the Fermi surface are at 300 K, without spin–orbit coupling, averaged over magnetic domains. The plasma frequency is Drude's, unscreened. All electrons are taken to have one mean free path λ, which isn't calculated. Correlations that make electrons heavier are left out.", "These are the figures of the magnetic order that is given, and can change much with that order.", "The remaining notes are on the crystal's structure and ground state.", "r²SCAN binds trivalent Yb too weakly, by about 0.6 eV for each Yb atom beyond its usual error, and divalent YbCl₂ by 0.4, in our tests against measurement. It also puts Yb's filled 4f levels too high, which narrows the gap of a compound of divalent Yb or closes it.", "r²SCAN can give a metal moments that are too large, or that the real one lacks, and can choose the wrong order."], "caution": "The crystal's structure or ground state is in some doubt; see the notes after the results.", "structure": {"cell": {"a": 6.568}, "sites": [["Yb", "4a", 0, 0, 0], ["Pt", "4c", 0.25, 0.25, 0.25], ["Sb", "4b", 0.5, 0.5, 0.5]], "relaxed_in": "r²SCAN", "starting_structure": "a calculated one from the Materials Project"}, "values": {"plasma_frequency_eV": 2.53, "rms_fermi_velocity_1e5_m_per_s": 1.58, "resistivity_times_mean_free_path_1e-16_ohm_m2": 23.0}, "ground_state": {"method": "r²SCAN", "program": "dft", "energy_above_hull_meV_per_atom": 5, "magnetic_order": "antiferromagnetic", "kind_of_order_is_decided_in_this_method": false}, "notes_on_the_results": {"notes": ["The remaining notes are on the crystal's structure and ground state.", "The crystal lies 5 meV per atom above another structure of this formula, one built by analogy with a form of CaPtSb, in space group Pnma.", "The magnetic order is undecided, since the states that were compared may fill their orbitals differently."]}, "run_times": {"this_property": ["r²SCAN single point with band energies, 28 runs (6 atoms, 784 k-points, spin-polarised): from 40 s (bands at 58 k-points) to 2.4 min (bands at 320 k-points) on 16 vCPUs, summing to 38 min.", "BoltzTraP2, band interpolation and Boltzmann transport, 5 runs (6 atoms, 12 bands): from 8 s (58 irreducible k-points) to 1.8 min (2,891 irreducible k-points) on 4 vCPUs (AMD EPYC), summing to 2.4 min.", "BoltzTraP2, band interpolation and Boltzmann transport (6 atoms, 12 bands, 8,570 irreducible k-points): 5.2 min on 32 vCPUs (AMD EPYC).", "Together these used 13 vCPU-hours."]}}